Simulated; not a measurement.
{"formula": "Sc2CI2", "space_group": "P-3m1", "property": "relaxed structure and formation energy", "method": {"name": "r²SCAN+rVV10", "program": "our DFT code", "known_error": "On layered crystals in our tests, it missed measured formation enthalpies by 0.08 eV per atom and volumes by 1.9% on average. Its competing phases and elements may have used any of our builds. Put on one zero, their energies agreed within 0.13 meV per atom in nine of ten, but about one magnetic run in fifty ended in another state."}, "notes": ["The values with spin–orbit coupling rest on a further run, with no atom moved. All the others leave it out. In our tests on six compounds, our DFT code and VASP differed by 0.01 eV per atom on average in the coupling's effect on the formation energy. The states at the Fermi level that it has with the coupling are averaged over about 0.1 eV.", "The hull is built from a list of measured and predicted phases of these elements, in the same method. Most of those were relaxed by a learned potential and then loosely by DFT, which in a few left the potential's cell as it was.", "In our tests the cohesive energies of 22 transition metals missed by 0.4 eV per atom on average, and a compound carries its elements' errors in proportion.", "The formation energy is relative to hcp Sc (ferromagnetic in r²SCAN+rVV10, unlike the real metal; the moments lower that metal by about 40 meV per Sc atom), graphite and solid I₂.", "Our list of phases has no other structure of this formula, so none was compared.", "With spin–orbit coupling a gap in r²SCAN+rVV10 is usually too narrow, so it needn't be nearer the real one than the gap without."], "caution": "Some of these results are doubtful; see the notes after them.", "values": {"formation_energy_eV_per_atom": -1.104, "energy_above_hull_meV_per_atom": 24, "cohesive_energy_eV_per_atom": 4.91, "band_gap_eV": 0.29, "gap_is_direct": false, "least_direct_gap_eV": 1.4, "density_g_per_cm3": 5.11, "volume_Å3_per_atom": 23.13, "magnetic_order": "none", "formation_energy_with_spin_orbit_eV_per_atom": -1.093, "band_gap_with_spin_orbit_eV": 0.0, "states_at_fermi_level_with_spin_orbit_per_eV_per_atom": 0.05, "dimensions_of_bonding": 2, "is_polar": false, "nearest_neighbours_Å": {"Sc–C": 2.41, "Sc–I": 2.93}, "neighbours": {"Sc": "3 C at 2.41 Å, 3 I at 2.93 Å and 3 Sc at 3.16 Å [ScC₃I₃ octahedron, angles 77 to 98°]", "C": "6 Sc at 2.41 Å", "I": "3 Sc at 2.93 Å"}, "lowest_mixture_of_other_formulas": [{"formula": "Sc3CI5", "space_group": "P-1", "share_of_atoms": 0.72, "formation_energy_eV_per_atom": -1.306, "structure_is_by_analogy": true}, {"formula": "Sc4C3", "space_group": "I-43d", "share_of_atoms": 0.28, "formation_energy_eV_per_atom": -0.669, "structure_is_from": "the Materials Project"}], "energy_above_that_mixture_meV_per_atom": 24}, "structure": {"cell": {"a": 3.65, "c": 10.024}, "sites": [["Sc", "2d", "1/3", "2/3", 0.1177], ["C", "1a", 0, 0, 0], ["I", "2d", "1/3", "2/3", 0.6792]], "relaxed_in": "r²SCAN+rVV10", "before_relaxation": {"source": "a calculated one from the Alexandria database", "space_group": "P-3m1", "cell": {"a": 3.662, "c": 10.91}, "sites": [["Sc", "2d", "1/3", "2/3", 0.1085], ["C", "1a", 0, 0, 0], ["I", "2d", "1/3", "2/3", 0.7032]]}}, "notes_on_the_results": {"notes": ["DFT reaches this structure both by itself and after a learned potential has taken the relaxation's first steps. No distortion of lower symmetry was looked for, except any that an order of spins or orbitals brings, so the crystal may be unstable against one.", "With a gap as narrow as this crystal's, r²SCAN+rVV10 can put the wrong valley lowest, as it does in Ge.", "Through its 3 C and 3 I, Sc shares edges with 9 Sc, and corners with 3 Sc (Sc–C–Sc 180°).", "The strongest bonds, judged by their lengths, form layers, and the shortest contact between those is I–I at 4.16 Å.", "The relaxed crystal is itself among the listed phases, one built by analogy with a form of Y₂CI₂.", "No moments survive from a start with parallel spins.", "The band gap is indirect, from Γ to M. The least direct gap lies at L.", "With spin–orbit coupling it has no gap, as the valence and conduction bands touch.", "In r²SCAN+rVV10, a gap as narrow as this crystal's is often half the real one, or less."]}, "run_times": {"relaxation_and_ground_state": ["The learned potential PET-MAD, first guess at the structure, which DFT may not use (5 atoms): 9 s on 4 vCPUs (AMD EPYC).", "Our DFT code, r²SCAN+rVV10 single point, 7 runs (5 atoms): from 6 s (144 k-points, light settings) to 14 s (72 k-points, spin-polarised) on 4 vCPUs (Intel Xeon), summing to 67 s.", "Our DFT code, r²SCAN+rVV10 relaxation, 4 runs (5 atoms): from 7 s (144 k-points, 2 steps) to 12 s (400 k-points, 4 steps) on 4 vCPUs (Intel Xeon), summing to 39 s.", "Our DFT code, r²SCAN+rVV10 single point with band energies, 3 runs (5 atoms, 225 k-points): from 7 s (bands at 36 k-points) to 15 s (bands at 139 k-points) on 4 vCPUs (Intel Xeon), summing to 31 s.", "Our DFT code, r²SCAN+rVV10+SOC single point with band energies (5 atoms, 144 k-points, bands at 10 k-points): 16 s on 4 vCPUs (Intel Xeon).", "Our DFT code, r²SCAN+rVV10+SOC single point with density of states (5 atoms, 192 k-points, 1,536-point k-mesh for the density of states): 12 s on 16 vCPUs (Intel Xeon).", "Together these used 14 vCPU-minutes."]}}